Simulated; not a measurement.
{"formula": "TiO", "space_group": "Cm", "property": "Bader charges", "method": {"name": "r²SCAN+U (U = 1.4 eV on Ti), with Bader's analysis of the density", "program": "our DFT code", "known_error": "In our tests on over 100 crystals, our DFT code's and VASP's mean charges of an element differed by 0.01 e in the median, and by about 0.3 e at most, in perchlorates, where our DFT code's match a calculation with all the electrons."}, "notes": ["Sites are numbered by element in the order of the structure's list, and are given only where an element's atoms differ by 0.05 e or more.", "A Bader charge is not an oxidation state: in a salt it's usually smaller, and in an alloy it also counts how the atoms share the space.", "Our own script averages the atoms' charges, and gives any maximum of the density on a bond between two like atoms of a non-metal or metalloid to those atoms.", "Electrons between the atoms, as in an electride, count as an atom's unless the density has a maximum there.", "The remaining notes are on the crystal's structure and ground state.", "r²SCAN+U can choose the wrong magnetic order, or give one to a crystal that really has none.", "A U can give moments to a compound with one d electron that really has none, as it does the metal SrVO₃, and VO₂, whose ions really pair."], "caution": "The crystal's structure or ground state is in some doubt; see the notes after the results.", "structure": {"cell": {"a": 9.473, "b": 4.211, "c": 8.57, "beta": 116.15}, "sites": [["Ti", "2a", 0, 0, 0], ["Ti", "2a", 0.0023, 0, 0.4845], ["Ti", "2a", 0.2261, 0, 0.3586], ["Ti", "2a", 0.4974, 0, 0.2348], ["Ti", "2a", 0.5133, 0, 0.7491], ["Ti", "2a", 0.7434, 0, 0.6395], ["Ti", "2a", 0.777, 0, 0.1262], ["O", "2a", 0.2552, 0, 0.1277], ["O", "2a", 0.2589, 0, 0.6162], ["O", "2a", 0.4908, 0, 0.4843], ["O", "2a", 0.5209, 0, 1.0055], ["O", "2a", 0.7523, 0, 0.8742], ["O", "2a", 0.7453, 0, 0.3732], ["O", "2a", 0.987, 0, 0.7361]], "relaxed_in": "r²SCAN+U (U = 1.4 eV on Ti)", "starting_structure": "a calculated one from the Open Quantum Materials Database"}, "values": {"mean_charges_e": {"Ti": 1.45, "O": -1.45}, "charges_of_unlike_sites_e": {"Ti1": 1.48, "Ti2": 1.37, "Ti3": 1.33, "Ti4": 1.04, "Ti5": 1.77, "Ti6": 1.76, "Ti7": 1.38, "O1": -1.44, "O2": -1.44, "O3": -1.51, "O4": -1.44, "O5": -1.37, "O6": -1.5, "O7": -1.44}, "mean_basin_volumes_Å3": {"Ti": 10.1, "O": 11.9}}, "ground_state": {"method": "r²SCAN+U", "program": "our DFT code", "energy_above_hull_meV_per_atom": 68, "magnetic_order": "ferrimagnetic"}, "notes_on_the_results": {"notes": ["The remaining notes are on the crystal's structure and ground state.", "Another structure of this formula, one from the Materials Project in space group P-62m, lies 56 meV per atom below the crystal.", "The lowest calculated mixture of competing phases rests on the fitted energy of Ti, with which that metal's compounds are usually off by 0.1 eV for each of its atoms, and seldom by over 0.3. Alloys and other metal-rich compounds of Ti are left out in r²SCAN+U, and one of them might lower the mixture.", "The crystal comes out as a metal with its U, which suits insulators: a U favours moments, and an order of charges or orbitals that would open a gap can be missed."]}, "run_times": {"this_property": ["Our DFT code, r²SCAN+U single point with Bader charges (14 atoms, 576 k-points, spin-polarised): 1.7 min on 16 vCPUs (AMD EPYC)."]}}